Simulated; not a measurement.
{"formula": "Cs3NaNp2Te6", "space_group": "C2/m", "property": "electric field gradients and quadrupole couplings", "method": {"name": "r²SCAN+rVV10", "program": "dft", "known_error": "In our tests on 74 crystals, none a known magnet or with a U, 83 quadrupole couplings lay typically 10% from the measured ones, but small ones can be far off, and in four salts with nearly degenerate d orbitals Fe's Mössbauer splittings were mostly 1.6 to 3 times too large."}, "notes": ["The gradients are for atoms at rest. Vzz is the tensor's principal value of largest size. A coupling is the size of eQVzz/h, for the isotope's tabulated quadrupole moment Q (Stone, IAEA, INDC(NDS)-0833, 2021). A site's number counts its element's sites in the structure's order.", "Spin–orbit coupling is left out, which can move the gradients at and beside Np and Te. In our tests it moved some heavy elements' by next to nothing, and Bi's in Bi₂Se₃ by over half.", "The remaining notes are on the crystal's structure and ground state.", "A partly filled 5f shell has several states in r²SCAN, and a calculation can end in one that is up to 0.1 eV per atom above the lowest, with another gap and another ranking of the magnetic orders.", "The ground state's moments on neptunium are the spins alone, without the orbital moments that spin–orbit coupling brings. The real moments on neptunium, and their order, may be quite different, or they may vanish.", "With moments on an open 5f shell, the gap in r²SCAN+rVV10 was typically one to two thirds of HSE06's in our tests, both without spin–orbit coupling, which may narrow them.", "With spin–orbit coupling a gap in r²SCAN+rVV10 is usually too narrow, so it needn't be nearer the real one than the gap without.", "r²SCAN+rVV10 can choose the wrong magnetic order, or give one to a crystal that really has none."], "caution": "Some of these results are doubtful; see the notes after them.", "values": {"sites": {"Cs1": {"Vzz_1e21_V_per_m2": -10.8, "asymmetry": 0.14, "isotope": "133Cs", "quadrupole_coupling_size_MHz": 0.892, "highest_NQR_line_MHz": 0.191}, "Cs2": {"Vzz_1e21_V_per_m2": -10.0, "asymmetry": 0.02, "isotope": "133Cs", "quadrupole_coupling_size_MHz": 0.83, "highest_NQR_line_MHz": 0.178}, "Na": {"Vzz_1e21_V_per_m2": 0.198, "asymmetry": 0.69, "Vzz_axis": "at 72° to its shortest bond (to Te)", "isotope": "23Na", "quadrupole_coupling_size_MHz": 0.498, "highest_NQR_line_MHz": 0.268}, "Np": {"Vzz_1e21_V_per_m2": null}, "Te1": {"Vzz_1e21_V_per_m2": -4.29, "asymmetry": 0.96}, "Te2": {"Vzz_1e21_V_per_m2": -3.88, "asymmetry": 0.76}}}, "structure": {"cell": {"a": 7.955, "b": 13.758, "c": 9.175, "beta": 106.55}, "sites": [["Cs", "2a", 0, 0, 0], ["Cs", "4g", 0, 0.3451, 0], ["Na", "2d", 0, 0.5, 0.5], ["Np", "4h", 0, 0.1679, 0.5], ["Te", "4i", 0.2092, 0, 0.6863], ["Te", "8j", 0.2424, 0.3222, 0.6942]], "relaxed_in": "r²SCAN+rVV10", "starting_structure": "a calculated one from the Alexandria database"}, "ground_state": {"method": "r²SCAN+rVV10", "program": "dft", "energy_above_hull_meV_per_atom": 35, "magnetic_order": "antiferromagnetic"}, "notes_on_the_results": {"notes": ["In 10²¹ V/m², Vzz comes out as +3.2 (asymmetry 0.46) at Np. That isn't given as a value, since the f shell may be partly filled, and this calculation can't be relied on for which of its orbitals are filled.", "The gradients are those of the magnetic state, whose order, uneven filling of the orbitals or slight distortion can give a site a gradient or an asymmetry that the structure's symmetry forbids. Where it makes a site's atoms differ, the largest is given. Vzz runs from −3.88 to −3.71 at Te2. An NQR line leaves out the hyperfine field of that order, which would split it.", "Where the asymmetry is near 1, Vzz's sign and axis say little.", "The remaining notes are on the crystal's structure and ground state.", "The ground state's band edges weren't searched for again with spin–orbit coupling, so its gap with that may be too wide."]}, "run_times": {"this_property": ["r²SCAN+rVV10 single point with electric field gradients (24 atoms, 48 k-points, spin-polarised): 13 min on 16 vCPUs (AMD EPYC)."]}}